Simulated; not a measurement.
{"formula": "ZrV2", "space_group": "Fd-3m", "property": "plasma frequency and Fermi velocity", "method": {"name": "r²SCAN", "program": "The DFT code and BoltzTraP2 26.3.1", "known_error": "In our tests on 28 metals, its plasma frequencies missed the measured ones by 13% in the median and were mostly too high, most of all in the magnets Fe and FeSn, at 1.7 and 2.6 times the measured."}, "notes": ["BoltzTraP2 interpolated the bands from 865 irreducible k-points. The sums over the Fermi surface are at 300 K, without spin–orbit coupling, averaged over magnetic domains. The plasma frequency is Drude's, unscreened. All electrons are taken to have one mean free path λ, which isn't calculated. Correlations that make electrons heavier are left out.", "These are the figures of the magnetic order that is given, and can change much with that order.", "The remaining notes are on the crystal's structure and ground state.", "A real form can lie above another if it is made at high pressure or temperature. DFT can also misrank two forms, as r²SCAN puts rutile above anatase, and hcp Co above bcc.", "r²SCAN can give a metal moments that are too large, or that the real one lacks, and can choose the wrong order."], "caution": "The crystal's structure or ground state is in some doubt; see the notes after the results.", "values": {"plasma_frequency_eV": 3.29, "rms_fermi_velocity_1e5_m_per_s": 2.27, "resistivity_times_mean_free_path_1e-16_ohm_m2": 11.1}, "structure": {"origin_choice": 2, "cell": {"a": 7.42}, "sites": [["Zr", "8a", 0.125, 0.125, 0.125], ["V", "16d", 0.5, 0.5, 0.5]], "relaxed_in": "r²SCAN", "starting_structure": "a measured one from the Crystallography Open Database"}, "ground_state": {"method": "r²SCAN", "program": "dft", "energy_above_hull_meV_per_atom": 63, "magnetic_order": "antiferromagnetic", "kind_of_order_is_decided_in_this_method": false}, "notes_on_the_results": {"notes": ["The remaining notes are on the crystal's structure and ground state.", "Another structure of this formula, one from the Materials Project in space group P6_3/mmc, lies 15 meV per atom below the crystal.", "The magnetic order is undecided, since the lowest states are too close to rank with confidence.", "In its magnetic order, a distortion strains the crystal by up to 0.3%, which is averaged out in the structure that is given."]}, "run_times": {"this_property": ["r²SCAN single point with band energies, 5 runs (6 atoms, 10×10×10 k-mesh, spin-polarised): from 12 s (bands at 320 k-points) to 22 s (bands at 865 k-points) on 16 vCPUs (AMD EPYC), summing to 87 s.", "BoltzTraP2, band interpolation and Boltzmann transport, 3 runs (6 atoms, 14 bands): from 9 s (125 irreducible k-points) to 14 s (865 irreducible k-points) on 4 vCPUs (Intel Xeon), summing to 33 s.", "Together these used 25 vCPU-minutes."]}}